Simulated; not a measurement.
{"material": "amorphous In₉₀Zn₁₀ oxide", "family": "amorphous oxide semiconductors", "design": {"base": "In", "second": "Zn", "second_percent": 10, "third": null, "third_percent": 0, "fourth": null, "fourth_percent": 0}, "nominal_atomic_percent": {"In": 36.73, "O": 59.18, "Zn": 4.08}, "method": "One cell of this glass, which learned potentials quenched from the melt and DFT then relaxed. One cell's values scatter about the glass's. Springs kept the hot anions from pairing. So fast a quench leaves more disorder than a real glass has, and the composition may really crystallise or unmix. VASP then calculated the cells in r²SCAN+rVV10 at one k-point, without spin. A cell counts as relaxed if no force is over 0.15 eV/Å. A learned potential proposes how the ions follow a strain or a field, and directions in which it slides are pinned. That can leave one cell's modulus a fifth too high. The moduli are Voigt's averages, an upper bound. Neighbours are counted within 1.32 times the cation's usual distance to its three nearest anions, and their means are over the cations. The mean bond length averages each kind of bond's median. The formation energy is from the elements' crystals and molecules, whose runs had their own cutoff and k-meshes, with no correction. The electrons' responses are plain r²SCAN's. ε∞ is from our DFT code, by perturbation theory on a 3×3×3 mesh, with the cells as VASP had relaxed them. The ions' part of κ is VASP's, with Born charges from a finite field at one k-point. The spectrum is VASP's, of independent electrons on a 3×3×3 mesh, with the empty bands raised by HSE06's shift. Tauc's line is fitted where α is 30,000 to 200,000 per cm, and no gap is given where it ends well below the cells' lowest transitions. The index is at 633 nm, from our DFT code's ε∞, with that spectrum's dispersion.", "check_against_measurements": {"summary": "Against measurements on dense films and bulk glasses of oxides and oxynitrides, this method's mean error, and its root-mean-square error in a change, were: density 1% low and 5% (45 cases); Young's modulus 18% low and 21% (29 cases); index 1% high and 3% (34 cases); dielectric constant κ 3% low and 37% (76 cases); Tauc gap 13% low and 23% (31 cases, and 1 with no value). Over amorphous materials of all sorts, they were 1% high and 2% for 50 bond lengths, and 1% high and 13% for 53 coordination numbers. No formation energy or thermal conductivity was compared. Those cases had ε∞ from VASP's finite field at one k-point, so the index and κ with our DFT code's ε∞ haven't been compared with measurements.", "properties": {"density": {"bar": "met", "least_change_taken_as_resolved": "12%"}, "Young's modulus": {"bar": "missed, with an error in a change of 21% (23% among films), against a bar of 11% and 64% for predicting no change", "least_change_taken_as_resolved": "26%"}, "refractive index": {"bar": "missed, with an error in a change of 4.1% among films, against a bar of 3.5% and 19% for predicting no change", "least_change_taken_as_resolved": "7%"}, "dielectric constant κ": {"bar": "missed, with an error in a change of 37% (45% among films), against a bar of 15% and 90% for predicting no change", "least_change_taken_as_resolved": "57%"}, "mean bond length": {"bar": "missed, with an error in a change of 2.7% among films, against a bar of 2% and 22% for predicting no change", "least_change_taken_as_resolved": "4%"}, "mean coordination number": {"bar": "missed, with an error in a change of 13% (15% among films), against a bar of 10% and 69% for predicting no change", "least_change_taken_as_resolved": "17%"}}}, "atoms_in_the_cell": {"In": 36, "O": 58, "Zn": 4}, "density_g_per_cm3": 6.86, "youngs_modulus_gpa": 103.751, "mean_coordination": 5.525, "mean_bond_length_angstrom": 2.15, "formation_energy_ev_per_atom": -1.765, "static_dielectric_constant": 16.142, "refractive_index": 2.213, "bulk_modulus_gpa": 104.195, "shear_modulus_gpa": 38.886, "electronic_dielectric_constant": 4.592, "hse06_gap_between_levels_at_gamma_ev": 1.824, "failures": [], "structure_from_the_learned_potential": {"cubic_cell_side_angstrom": 10.9, "positions_angstrom": {"In": [[5.889, 5.78, 8.289], [6.863, 3.616, 2.369], [0.135, 2.845, 7.746], [4.623, 8.536, 0.69], [0.78, 1.271, 2.312], [0.705, 10.522, 7.459], [4.105, 3.014, 7.241], [1.987, 2.563, 10.37], [8.874, 9.423, 1.398], [3.036, 9.35, 4.013], [7.167, 6.5, 0.47], [3.601, 4.198, 2.603], [8.991, 6.389, 3.717], [8.043, 3.616, 9.736], [4.005, 0.776, 1.944], [10.236, 0.783, 10.28], [7.008, 0.89, 0.677], [0.703, 4.704, 4.963], [1.539, 6.739, 2.412], [6.736, 4.102, 5.483], [10.716, 9.692, 3.944], [4.346, 0.148, 9.354], [2.994, 8.046, 8.022], [8.994, 5.846, 6.956], [0.215, 6.156, 9.944], [6.282, 9.083, 3.455], [3.674, 5.722, 10.565], [9.537, 2.073, 4.878], [1.53, 9.453, 0.191], [6.408, 8.752, 7.301], [2.006, 1.802, 5.027], [9.823, 4.102, 1.452], [7.475, 1.115, 7.947], [5.524, 0.555, 5.599], [3.983, 6.293, 5.295], [9.132, 8.544, 9.055]], "O": [[5.168, 10.607, 0.331], [6.372, 4.723, 10.487], [4.827, 7.42, 7.269], [8.135, 0.979, 5.955], [2.156, 9.307, 6.618], [0.053, 9.693, 9.303], [0.282, 1.272, 6.267], [4.539, 7.988, 4.306], [1.05, 4.174, 9.189], [0.144, 2.497, 0.702], [8.031, 3.276, 4.069], [5.535, 10.635, 7.713], [5.267, 7.113, 10.197], [10.771, 5.405, 2.787], [1.287, 8.134, 3.945], [3.609, 1.251, 6.154], [4.756, 10.71, 3.72], [3.433, 6.27, 1.636], [0.741, 7.486, 0.625], [7.646, 6.034, 5.292], [2.022, 3.587, 6.51], [6.774, 9.588, 5.396], [7.535, 7.216, 8.14], [3.178, 9.344, 9.695], [9.128, 8.426, 3.25], [9.454, 5.021, 10.501], [3.037, 9.254, 1.799], [10.006, 3.926, 6.301], [6.263, 7.883, 1.792], [8.227, 2.755, 0.96], [1.65, 10.894, 3.874], [2.314, 0.784, 0.67], [9.907, 0.608, 3.399], [5.495, 2.241, 1.425], [10.406, 6.399, 5.353], [8.466, 10.678, 10.58], [4.975, 4.831, 6.338], [3.761, 2.081, 9.18], [6.048, 2.341, 6.603], [5.394, 4.391, 3.6], [7.529, 4.482, 7.794], [2.254, 6.531, 6.554], [8.048, 5.398, 2.077], [8.683, 7.838, 0.039], [4.124, 4.666, 8.759], [9.241, 2.108, 8.815], [2.898, 2.256, 3.05], [0.431, 2.857, 3.941], [7.334, 10.515, 2.319], [2.228, 6.624, 9.35], [0.971, 1.275, 8.973], [10.827, 10.398, 1.165], [2.477, 5.37, 3.99], [6.548, 1.917, 9.659], [10.383, 9.341, 6.019], [8.154, 9.934, 7.883], [3.374, 3.792, 0.502], [10.318, 6.967, 8.199]], "Zn": [[8.631, 10.042, 5.929], [0.775, 7.744, 5.973], [5.078, 3.097, 10.442], [2.269, 5.113, 7.903]]}}, "structure_relaxed_by_dft": {"cubic_cell_side_angstrom": 10.882, "positions_angstrom": {"In": [[5.868, 5.855, 8.163], [6.799, 3.687, 2.197], [0.075, 2.848, 7.724], [4.593, 8.424, 0.729], [0.771, 1.251, 2.317], [0.695, 10.51, 7.441], [4.111, 3.016, 7.241], [1.949, 2.564, 10.337], [8.844, 9.396, 1.393], [3.038, 9.36, 4.111], [7.215, 6.487, 0.474], [3.591, 4.014, 2.613], [8.993, 6.387, 3.731], [7.986, 3.607, 9.831], [3.962, 0.634, 1.929], [10.193, 0.793, 10.276], [6.963, 0.87, 0.698], [0.708, 4.71, 4.916], [1.601, 6.743, 2.376], [6.671, 4.08, 5.348], [10.704, 9.649, 3.924], [4.322, 0.128, 9.36], [2.971, 8.021, 7.987], [8.969, 5.812, 6.973], [0.215, 6.143, 9.944], [6.285, 9.062, 3.455], [3.745, 5.71, 10.531], [9.464, 2.083, 4.828], [1.542, 9.463, 0.196], [6.398, 8.806, 7.304], [1.971, 1.786, 5.047], [9.824, 4.076, 1.508], [7.462, 1.154, 7.952], [5.592, 0.605, 5.57], [3.977, 6.265, 5.205], [9.134, 8.544, 9.014]], "O": [[5.193, 10.507, 0.305], [6.318, 4.567, 0.089], [4.812, 7.473, 7.21], [8.047, 0.992, 5.914], [2.182, 9.32, 6.581], [0.077, 9.672, 9.291], [0.228, 1.274, 6.249], [4.54, 7.968, 4.264], [1.018, 4.167, 9.156], [0.15, 2.489, 0.708], [7.939, 3.217, 3.945], [5.525, 10.678, 7.698], [5.401, 7.041, 10.11], [10.808, 5.422, 2.778], [1.312, 8.102, 3.938], [3.644, 1.291, 6.108], [4.775, 10.697, 3.765], [3.518, 6.572, 1.495], [0.772, 7.491, 0.609], [7.634, 5.959, 5.303], [2.002, 3.592, 6.473], [6.785, 9.554, 5.39], [7.566, 7.263, 8.043], [3.188, 9.271, 9.689], [9.098, 8.412, 3.262], [9.432, 5.013, 10.536], [3.081, 9.386, 1.854], [9.926, 3.908, 6.263], [6.313, 7.876, 1.779], [8.264, 2.673, 0.971], [1.619, 10.86, 3.926], [2.304, 0.768, 0.591], [9.882, 0.591, 3.408], [5.382, 2.191, 1.446], [10.377, 6.374, 5.361], [8.436, 10.651, 10.564], [4.958, 4.847, 6.305], [3.721, 2.069, 9.171], [6.062, 2.414, 6.605], [5.362, 4.414, 3.548], [7.509, 4.543, 7.987], [2.26, 6.498, 6.49], [8.101, 5.41, 2.111], [8.73, 7.812, 0.02], [4.225, 4.614, 8.779], [9.2, 2.131, 8.824], [2.842, 2.136, 3.044], [0.4, 2.867, 3.912], [7.33, 10.502, 2.334], [2.26, 6.566, 9.307], [0.935, 1.279, 8.933], [10.806, 10.366, 1.187], [2.51, 5.328, 3.874], [6.514, 1.925, 9.671], [10.374, 9.322, 6.015], [8.171, 9.98, 7.876], [3.233, 3.867, 0.55], [10.332, 6.943, 8.181]], "Zn": [[8.633, 10.05, 5.915], [0.756, 7.719, 5.978], [5.006, 3.064, 10.44], [2.248, 5.096, 7.876]]}}, "run_times": ["melt and quench on the learned potential PET-MAD-S 1.6 (98 atoms): 2,167 s on 16 vCPUs (Intel Xeon).", "r²SCAN response to a field in our DFT code, 4 runs (98 atoms): 26 to 30 s each on one H100."]}